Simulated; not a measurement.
{"formula": "KTi(SO4)2·H2O", "space_group": "P2_1/m", "property": "relaxed structure and formation energy", "method": {"name": "r²SCAN+U (U = 1.4 eV on Ti)", "program": "dft", "known_error": "On oxides and halides with a U in our tests, it missed measured formation enthalpies by 0.03 eV per atom and volumes by 1% on average. Its competing phases and elements may have used one too. Put on one zero, their energies agreed within 0.13 meV per atom in nine of ten, but about one magnetic run in fifty ended in another state."}, "notes": ["The hull is built from a list of measured and predicted phases of these elements, in the same method. Most of those were relaxed by a learned potential and then loosely by DFT, which in a few left the potential's cell as it was.", "The energies of the metals with a U, and of O₂, F₂ and Cl₂, each have a shift that is fitted to measured formation enthalpies.", "A label such as H1 counts that element's sites, in the structure's order.", "The formation energy is relative to bcc K, Ti's fitted energy, H₂ molecules, orthorhombic S₈ and O₂'s fitted energy.", "Our list of phases has no other structure of this formula, so none was compared.", "In our tests on six oxides and oxyhalides of Ti or V with one d electron, the gap in r²SCAN with a U was 0.1 to 0.7 eV too narrow in three, but about 0.8 too wide in the three whose measured gaps are only 0.1 to 0.2 eV.", "r²SCAN+U can choose the wrong magnetic order, or give one to a crystal that really has none.", "A U can give moments to a compound with one d electron that really has none, as it does the metal SrVO₃, and VO₂, whose ions really pair."], "caution": "Some of these results are doubtful; see the notes after them.", "structure": {"cell": {"a": 7.642, "b": 5.292, "c": 9.101, "beta": 101.56}, "sites": [["K", "2e", 0.0722, 0.25, 0.2183], ["Ti", "2e", 0.586, 0.25, 0.2342], ["H", "2e", 0.4775, 0.25, 0.5027], ["H", "2e", 0.6931, 0.25, 0.5363], ["S", "2e", 0.165, 0.25, 0.644], ["S", "2e", 0.6653, 0.25, 0.8854], ["O", "2e", 0.2496, 0.25, 0.514], ["O", "2e", 0.5625, 0.25, 0.0064], ["O", "2e", 0.5854, 0.25, 0.4593], ["O", "2e", 0.8567, 0.25, 0.9383], ["O", "2e", 0.9715, 0.25, 0.6079], ["O", "4f", 0.2267, 0.023, 0.7416], ["O", "4f", 0.3887, 0.523, 0.2116]], "relaxed_in": "r²SCAN+U (U = 1.4 eV on Ti)", "before_relaxation": {"source": "a measured one from the Crystallography Open Database", "space_group": "P2_1/m", "cell": {"a": 7.649, "b": 5.258, "c": 9.048, "beta": 101.74}, "sites": [["K", "2e", 0.0723, 0.25, 0.2179], ["Ti", "2e", 0.5865, 0.25, 0.2339], ["H", "2e", 0.495, 0.25, 0.503], ["H", "2e", 0.664, 0.25, 0.546], ["S", "2e", 0.1642, 0.25, 0.6444], ["S", "2e", 0.6649, 0.25, 0.885], ["O", "2e", 0.2475, 0.25, 0.5138], ["O", "2e", 0.5631, 0.25, 0.0065], ["O", "2e", 0.5875, 0.25, 0.4599], ["O", "2e", 0.8561, 0.25, 0.9377], ["O", "2e", 0.9708, 0.25, 0.6092], ["O", "4f", 0.2264, 0.0214, 0.7417], ["O", "4f", 0.3895, 0.5217, 0.2119]]}}, "values": {"formation_energy_eV_per_atom": -1.922, "energy_above_hull_meV_per_atom": 4, "band_gap_eV": 2.02, "gap_is_direct": false, "least_direct_gap_eV": 2.11, "density_g_per_cm3": 2.74, "volume_Å3_per_atom": 12.02, "magnetic_order": "ferromagnetic", "kind_of_order_is_decided_in_this_method": false, "net_moment_μB_per_formula_unit": 1.0, "dimensions_of_bonding": 3, "is_polar": false, "nearest_neighbours_Å": {"H–O": 0.97, "S–O": 1.45, "Ti–O": 2.01, "K–O": 2.74}, "neighbours": {"K": "10 O at 2.74 to 3.13 Å", "Ti": "6 O at 2.01 to 2.07 Å [TiO₆ octahedron]", "H1": "1 O at 0.98 Å, facing 1 O at 1.76 Å (O–H···O 160°)", "H2": "1 O at 0.97 Å, facing 1 O at 2.10 Å (O–H···O 153°)", "S1 and S2": "4 O at 1.45 to 1.51 Å", "O1": "1 S at 1.46 Å and 1 K at 2.76 Å", "O2": "1 S at 1.48 Å and 1 Ti at 2.04 Å (S–O–Ti 144°)", "O3": "2 H at 0.97 and 0.98 Å (112° apart) and 1 Ti at 2.05 Å", "O4": "1 S at 1.45 Å and 3 K (1 at 2.74 and 2 at 3.10 Å)", "O5": "1 S at 1.45 Å and 2 K at 3.13 Å", "O6 and O7": "1 S at 1.50 to 1.51 Å, 1 Ti at 2.01 to 2.07 Å (S–O–Ti 137 to 140°) and 1 K at 2.79 to 2.83 Å"}, "shortest_distances_of_other_pairs_Å": {"K–Ti": 3.75}, "lowest_mixture_of_other_formulas": [{"formula": "TiO(SO4)·H2O", "space_group": "P2_12_12_1", "share_of_atoms": 0.417, "formation_energy_eV_per_atom": -1.932, "structure_is_from": "the Materials Project"}, {"formula": "KHSO4", "space_group": "Pbca", "share_of_atoms": 0.35, "formation_energy_eV_per_atom": -1.752, "structure_is_from": "the Materials Project"}, {"formula": "KTi(SO4)2", "space_group": "C2/m", "share_of_atoms": 0.2, "formation_energy_eV_per_atom": -2.129, "structure_is_from": "our own calculations"}, {"formula": "TiO2", "space_group": "I4_1/amd", "share_of_atoms": 0.025, "formation_energy_eV_per_atom": -3.301, "structure_is_from": "the Materials Project"}, {"formula": "S", "share_of_atoms": 0.008}], "energy_above_that_mixture_meV_per_atom": 4}, "measured": ["Measured at 150 K: a = 7.649 Å, b = 5.258 Å, c = 9.048 Å and β = 101.74° (Nilsen et al., Chemistry of Materials, 2007; COD 4001101). The relaxed volume is 1.2% larger. In the measured cell, the relaxed fractional coordinates put every atom but H within 0.02 Å of its measured place, and every H within 0.26 Å. A measured place of H is often rough, above all where it was found with X-rays, which hardly see H and put it too near the atom that it is bonded to.", "Measured: volume 11.88 Å³/atom (150 K, diffraction)."], "notes_on_the_results": {"notes": ["DFT reaches this structure both by itself and after a learned potential has taken the relaxation's first steps. No distortion of lower symmetry was looked for, except any that an order of spins or orbitals brings, so the crystal may be unstable against one.", "Another state ties with parallel spins, which are shown by convention.", "The lowest orders that were compared lie within 1 meV per magnetic atom of each other, so in this method the crystal would order only below about 10 K, if at all, unless other pairs of spins couple more strongly.", "The TiO₂ in the mixture lies 8 meV per atom below its usual form, which is in space group P4_2/mnm (COD 9001681).", "The magnetic order is undecided, since the lowest states are too close to rank with confidence.", "The gap depends on the order: in r²SCAN+U and on the same k-points, another state, with opposed spins and no net moment, has a gap that is 0.18 eV wider.", "Occupations of the d shells' natural orbitals, out of 1 for each spin, with U = 1.4 eV on Ti: Ti, majority 0.98, 0.21, 0.19, 0.10 × 2 and minority 0.19, 0.18, 0.09 × 2, 0.05.", "The electrons with a U may settle in several states, and this is the lowest that a search found in this cell.", "The band gap is indirect, from a point near k = (0.48, 0.43, −0.2) to the zone-boundary point k = (0, 0, 0.5). Both edges of the gap belong to the majority spin. The least direct gap within one spin lies at the zone-boundary point k = (0, 0, 0.5). Here k is in the reciprocal axes of the conventional cell."]}, "run_times": {"relaxation_and_ground_state": ["The learned potential PET-MAD, first guess at the structure, which DFT may not use (30 atoms): 14 s on 4 vCPUs (Intel Xeon).", "r²SCAN+U single point, 17 runs (spin-polarised): from 9 s (30 atoms, 36 k-points, light settings) to 74 s (60 atoms, 60 k-points) on 16 vCPUs (AMD EPYC), summing to 5.5 min.", "r²SCAN+U single point, 3 runs (30 atoms, light settings): from 13 s (32 k-points) to 16 s (18 k-points, spin-polarised) on 4 vCPUs (AMD EPYC), summing to 43 s.", "r²SCAN+U search for the lowest filling of the orbitals, 3 runs (30 atoms, 12 k-points, spin-polarised, light settings): 16 s to 2.2 min each on 4 vCPUs (AMD EPYC), summing to 4.4 min.", "r²SCAN+U relaxation, 2 runs (30 atoms, spin-polarised, 8 steps): 23 s (18 k-points) and 25 s (32 k-points) on 16 vCPUs (AMD EPYC).", "r²SCAN+U single point with band energies, 3 runs (30 atoms, 120 k-points, spin-polarised): from 24 s (bands at 31 k-points) to 42 s (bands at 85 k-points) on 16 vCPUs (AMD EPYC), summing to 94 s.", "Together these used 2.5 vCPU-hours."]}}